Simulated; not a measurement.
{"series": "Knocking atoms off bare W(110), then modified (added Cl: 9 in the cell, or 10.6 per nm²), along the normal", "what_changes": "the kicked atoms", "about": "These values are gathered from the members' own records, and the series may have further members that aren't given here. A pair of members is compared in the methods that have both. The methods disagree on it if two put it in opposite orders, each by more than any stated margin, and it's otherwise too close to tell if one is within that margin. Signs are counted likewise. A percentage is null where the mean size is within the margin. Agreement between methods doesn't show that they're right.", "quantities": [{"quantity": "the least kick that takes it off, in eV", "methods_and_checks": ["Molecular dynamics in r²SCAN in VASP, on few k-points, with each threshold found to within 3%. Where surfaces are compared, each has one site, chosen for its few bonds to the host, and beside a foreign atom if any is. It needn't be the easiest site. A group's atoms all get the same velocity, and the threshold for a recoil of just one of them could be quite different. A sample was searched again in other functionals. Three thresholds in r²SCAN were checked against electron-beam damage. A threshold's largest part is the energy to free an atom, which was checked by 24 elements' cohesive energies, without zero-point or spin–orbit terms. In r²SCAN those are a mean of 0.36 eV (6%) off, and the differences between elements 0.51 eV (25%), of which 94% have the right sign. The three thresholds meet the marks that were set beforehand, but those differences miss theirs, of 20%, so a comparison between elemental solids is rough."], "members": [{"member": "Cl from atom 60, with 1 bond to W", "note": "Its own record lists doubts.", "r²SCAN": 3.59}, {"member": "WCl from atom 50, with 10 bonds to W", "r²SCAN": 10.6}]}, {"quantity": "the frozen removal energy, in eV", "methods_and_checks": ["In VASP, on few k-points. The energy to take the kicked atoms far away with every atom frozen, theirs and the slab's, as single points on the r²SCAN structure. The slab and the free atoms are each neutral, and each the lowest that a few starting spins led to. The other methods start from r²SCAN's electronic states, and only rVV10 has long-range dispersion. Nothing relaxes, so it's more than a desorption energy. It can't be measured."], "members": [{"member": "Cl from atom 60, with 1 bond to W", "note": "Its own record lists doubts.", "r²SCAN": 3.61, "r²SCAN+rVV10": 3.84, "PBEsol": 3.91, "RPBE": 3.09}, {"member": "WCl from atom 50, with 10 bonds to W", "r²SCAN": 8.42, "r²SCAN+rVV10": 9.06, "PBEsol": 9.76, "RPBE": 7.37}], "agreement": {"margin": 0.1, "all methods": {"on_each_member's_sign": {"agree": 2, "disagree": 0}, "on_each_pair's_order": {"agree": 1, "disagree": 0}}, "r²SCAN+rVV10 against r²SCAN": {"on_each_member's_sign": {"agree": 2, "disagree": 0}, "on_each_pair's_order": {"agree": 1, "disagree": 0}, "mean_difference": 0.435, "mean_absolute_difference_as_percent_of_the_mean_size": 7.2, "mean_absolute_difference_in_changes_between_members_as_percent_of_their_mean_size": 8.5}, "PBEsol against r²SCAN": {"on_each_member's_sign": {"agree": 2, "disagree": 0}, "on_each_pair's_order": {"agree": 1, "disagree": 0}, "mean_difference": 0.82, "mean_absolute_difference_as_percent_of_the_mean_size": 13.6, "mean_absolute_difference_in_changes_between_members_as_percent_of_their_mean_size": 21.6}, "RPBE against r²SCAN": {"on_each_member's_sign": {"agree": 2, "disagree": 0}, "on_each_pair's_order": {"agree": 1, "disagree": 0}, "mean_difference": -0.785, "mean_absolute_difference_as_percent_of_the_mean_size": 13.1, "mean_absolute_difference_in_changes_between_members_as_percent_of_their_mean_size": 11.0}}}]}